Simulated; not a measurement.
{"formula": "Y3VPd12", "space_group": "P4/mmm", "property": "electric field gradients and quadrupole couplings", "method": {"name": "r²SCAN", "program": "our DFT code", "known_error": "In our tests on 74 crystals, none a known magnet or with a U, 83 quadrupole couplings lay typically 10% from the measured ones, but small ones can be far off, and in four salts with nearly degenerate d orbitals Fe's Mössbauer splittings were mostly 1.6 to 3 times too large."}, "notes": ["The gradients are for atoms at rest. Vzz is the tensor's principal value of largest size. A coupling is the size of eQVzz/h, for the isotope's tabulated quadrupole moment Q (Stone, IAEA, INDC(NDS)-0833, 2021). A site's number counts its element's sites in the structure's order.", "The gradients are those of the magnetic state, whose order, uneven filling of the orbitals or slight distortion can give a site a gradient or an asymmetry that the structure's symmetry forbids. Where it makes a site's atoms differ, the largest is given. An NQR line leaves out the hyperfine field of that order, which would split it.", "The remaining notes are on the crystal's structure and ground state.", "r²SCAN can give a metal moments that are too large, or that the real one lacks, and can choose the wrong order."], "caution": "Some of these results are doubtful; see the notes after them.", "structure": {"cell": {"a": 4.042, "c": 16.158}, "sites": [["Y", "1a", 0, 0, 0], ["Y", "2g", 0, 0, 0.2554], ["V", "1b", 0, 0, 0.5], ["Pd", "1c", 0.5, 0.5, 0], ["Pd", "1d", 0.5, 0.5, 0.5], ["Pd", "2h", 0.5, 0.5, 0.2583], ["Pd", "4i", 0, 0.5, 0.1288], ["Pd", "4i", 0, 0.5, 0.3878]], "relaxed_in": "r²SCAN", "starting_structure": "a calculated one from the Alexandria database"}, "values": {"sites": {"Y1": {"Vzz_1e21_V_per_m2": null}, "Y2": {"Vzz_1e21_V_per_m2": 0.11, "asymmetry": 0.0}, "V": {"Vzz_1e21_V_per_m2": -1.09, "asymmetry": 0.0, "Vzz_axis": "along c", "isotope": "51V", "quadrupole_coupling_size_MHz": 1.36, "highest_NQR_line_MHz": 0.292}, "Pd1": {"Vzz_1e21_V_per_m2": -11.5, "asymmetry": 0.0, "isotope": "105Pd", "quadrupole_coupling_size_MHz": 183, "highest_NQR_line_MHz": 54.8}, "Pd2": {"Vzz_1e21_V_per_m2": -7.11, "asymmetry": 0.0, "isotope": "105Pd", "quadrupole_coupling_size_MHz": 114, "highest_NQR_line_MHz": 34.1}, "Pd3": {"Vzz_1e21_V_per_m2": -11.1, "asymmetry": 0.0, "isotope": "105Pd", "quadrupole_coupling_size_MHz": 177, "highest_NQR_line_MHz": 53.1}, "Pd4": {"Vzz_1e21_V_per_m2": -10.6, "asymmetry": 0.14, "isotope": "105Pd", "quadrupole_coupling_size_MHz": 169, "highest_NQR_line_MHz": 50.5}, "Pd5": {"Vzz_1e21_V_per_m2": -8.36, "asymmetry": 0.27, "isotope": "105Pd", "quadrupole_coupling_size_MHz": 133, "highest_NQR_line_MHz": 39.5}}}, "ground_state": {"method": "r²SCAN", "program": "our DFT code", "energy_above_hull_meV_per_atom": 7, "magnetic_order": "antiferromagnetic"}, "notes_on_the_results": {"notes": ["In 10²¹ V/m², Vzz comes out as +0.01 (asymmetry 0.00) at Y1. That isn't given as a value, since it changes much with the k-points.", "By Löwdin's projections, V's d orbitals hold 3.65 electrons, and dxy + dx²−y² − (dxz + dyz)/2 − dz² is −0.06, with z along the axis of Vzz. These counts move charge from anions to cations, so they compare only between sites with like neighbours, and to about 0.03 electron. A positive imbalance makes Vzz more positive, but uneven p orbitals, which aren't counted, often outweigh it.", "The gradient at Pd1, Pd2, Pd3, Pd4 and Pd5 is what is left of large parts that cancel. In our repeats of gradients over 0.3 × 10²¹ V/m² that passed our other checks, our DFT code's and VASP's sizes differed by over a quarter at 3 of 36 sites of Pd and 12 of 55 of Pt.", "At Y2, Pd1, Pd2, Pd3, Pd4 and Pd5, a coarser mesh of k-points may change the gradient by up to a quarter, or by 0.04 × 10²¹ V/m² where it is small."]}, "run_times": {"this_property": ["Our DFT code, r²SCAN single point with electric field gradients, 2 runs (32 atoms, spin-polarised): 1.9 min (100 k-points) and 2.8 min (196 k-points) on 16 vCPUs (Intel Xeon).", "Our DFT code, r²SCAN single point (32 atoms, 324 k-points, spin-polarised): 2.0 min on 16 vCPUs (AMD EPYC).", "Together these used 1.8 vCPU-hours."]}}